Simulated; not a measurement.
{"material": "amorphous Al₁O₁.₀₉N₀.₂₇ on Si", "family": "amorphous insulators on silicon, germanium and other cubic channels", "design": {"channel": "Si", "host": "Al", "guest": null, "share": 0.1, "nitrogen": 0.2}, "what": "one periodic stack of amorphous Al₁O₁.₀₉N₀.₂₇ and Si(001), with two interfaces", "formula": "Al59N19O76Si88", "method": "A stack is periodic, with two abrupt interfaces on Si(001), and has no native oxide, interlayer, hydrogen or fixed charge. The insulator has just enough extra anions to take the electrons of the faces' cut bonds. The insulator was melted and quenched between the faces by the learned potential PET-MAD, with every mass set to 25 u, under restraints that keep the channel whole, its back bonds free of anions, the anions apart and the film unpolarised. Then r²SCAN relaxed it for up to about eight steps at one k-point, with the channel's inner planes held, and lined up the two sides by the potentials at their atoms. The insulator's edges are medians over 6 cells of the glass alone, which PET-MAD quenched and r²SCAN relaxed. They are from PBE0 with 1/ε∞ of exact exchange, in one snapshot of PET-MAD's zero-point and 300 K vibrations. The channel's edges are HSE06's at r²SCAN's lattice, with the valence edge raised as spin–orbit coupling raises r²SCAN's. The code is our DFT code, but for the channel's lattice and spin–orbit shift and the glass's ε∞, which are VASP's.", "check_against_measurements": {"summary": "This method failed its check, against internal photoemission from one group on 12 channels and photoemission from seven groups on silicon. Between channels, a change in the insulator's conduction edge over the channel's valence edge was 0.68 eV off (root mean square), where 0.5 was allowed and predicting no change gives 0.70. A change of insulator was 0.69 eV off for electrons, against 0.64, and 0.87 for holes, against 0.92. Without silica, both were about twice as far off as predicting no change. Against internal photoemission, the conduction edges of insulators other than silica lay 0.5 eV too low on silicon, on average, and 0.5 eV too high on germanium. Barriers for holes were 0.7 eV too high on average, and Al₂O₃'s and HfO₂'s on silicon 0.9 to 2.3 eV too high. Nine of the alloy channels weren't compared, SiGe among them. The channel's gap, which the barrier for electrons subtracts, is unchecked, as are the density, the permittivity and the bonds.", "properties": {}}, "caveats": ["The potential feels no long-range field, and it sets where the ions near the interface end up, and so the interface's dipole. Melting eight pairs again in r²SCAN moved their mean barriers by up to 0.7 eV, and the standard errors leave that out.", "A stack has a gap if r²SCAN gives it over 0.3 eV at its one k-point. The others are averaged in, and the mean is unsound if they are the majority.", "By our own rule, a cell is partly crystallised if its cations' strongest Bragg peak is over half a perfect crystal's. Glassy ones have 0.15 to 0.4 of it, and some lie between.", "The hybrid's gaps of these glasses can miss those of real films by about 2 eV either way. Silica's is 9.9 eV against a measured 8.9 (Afanas'ev and Stesmans, 2000)."], "why_null": "On silicon, melts by this potential put the conduction edges of Al₂O₃, AlN and ZrO₂ 0.9 to 1.7 eV below those from internal photoemission, so such melts' barriers are left null where the cations are mostly Al or mostly Zr.", "against_photoemission": "This very pair wasn't compared. In the check's Al₂O₃ on Si, the insulator's conduction edge over the channel's valence edge is 1.37 eV below the median of 4 series of measurements (whose values span 0.6 eV), and the barrier for holes is 1.87 eV above the median of 6 series of measurements (whose values span 1.0 eV). Nitrogen moves the valence edge, and this design may miss by another amount.", "this_stack": {"electron_barrier_ev": null, "hole_barrier_ev": null, "r2scan_gap_at_one_k_point_ev": 0.577}, "mean_of_all_stacks": {"electron_barrier_ev": null, "hole_barrier_ev": null, "percent_with_a_gap": 70.0}, "partly_crystallised": false, "strongest_bragg_peak_of_the_cations": 0.167, "mean_atom_of_the_channel_faces": {"bonds_to_insulator_anions": 1.875, "bonds_to_insulator_cations": 0.062, "bonds_along_the_face": 0.0, "share_with_under_four_bonds": 0.125}, "largest_force_left_ev_angstrom": 0.149, "quench_ps": 13.8, "structure_from_learned_potential": {"lattice_angstrom": [[10.88, 0.0, 0.0], [0.0, 10.88, 0.0], [0.0, 0.0, 32.154]], "sites_fractional": [["Si", 0.98, 0.006, 0.4094], ["Si", 0.2734, 0.2656, 0.4293], ["Si", 0.9563, 0.4558, 0.4161], ["Si", 0.2614, 0.8169, 0.4271], ["Si", 0.4783, 0.9726, 0.4051], ["Si", 0.7492, 0.2723, 0.4286], ["Si", 0.455, 0.5016, 0.4304], ["Si", 0.7887, 0.7873, 0.4323], ["Si", 0.1278, 0.3679, 0.384], ["Si", 0.3764, 0.1395, 0.3788], ["Si", 0.13, 0.8922, 0.3744], ["Si", 0.3554, 0.6419, 0.3861], ["Si", 0.6141, 0.3924, 0.3874], ["Si", 0.8526, 0.1438, 0.3778], ["Si", 0.643, 0.8683, 0.3811], ["Si", 0.8753, 0.6334, 0.3858], ["Si", 0.9995, 0.2508, 0.3387], ["Si", 0.258, 0.011, 0.3352], ["Si", 0.0041, 0.7498, 0.3393], ["Si", 0.2469, 0.5039, 0.341], ["Si", 0.508, 0.2612, 0.3391], ["Si", 0.7495, 0.0017, 0.3366], ["Si", 0.4973, 0.7473, 0.3413], ["Si", 0.7471, 0.5051, 0.342], ["Si", 0.125, 0.125, 0.2961], ["Si", 0.375, 0.375, 0.2961], ["Si", 0.125, 0.625, 0.2961], ["Si", 0.375, 0.875, 0.2961], ["Si", 0.625, 0.125, 0.2961], ["Si", 0.875, 0.375, 0.2961], ["Si", 0.625, 0.625, 0.2961], ["Si", 0.875, 0.875, 0.2961], ["Si", 0.0, 0.0, 0.2538], ["Si", 0.25, 0.25, 0.2538], ["Si", 0.0, 0.5, 0.2538], ["Si", 0.25, 0.75, 0.2538], ["Si", 0.5, 0.0, 0.2538], ["Si", 0.75, 0.25, 0.2538], ["Si", 0.5, 0.5, 0.2538], ["Si", 0.75, 0.75, 0.2538], ["Si", 0.125, 0.375, 0.2115], ["Si", 0.375, 0.125, 0.2115], ["Si", 0.125, 0.875, 0.2115], ["Si", 0.375, 0.625, 0.2115], ["Si", 0.625, 0.375, 0.2115], ["Si", 0.875, 0.125, 0.2115], ["Si", 0.625, 0.875, 0.2115], ["Si", 0.875, 0.625, 0.2115], ["Si", 0.0, 0.25, 0.1692], ["Si", 0.25, 0.0, 0.1692], ["Si", 0.0, 0.75, 0.1692], ["Si", 0.25, 0.5, 0.1692], ["Si", 0.5, 0.25, 0.1692], ["Si", 0.75, 0.0, 0.1692], ["Si", 0.5, 0.75, 0.1692], ["Si", 0.75, 0.5, 0.1692], ["Si", 0.125, 0.125, 0.1269], ["Si", 0.375, 0.375, 0.1269], ["Si", 0.125, 0.625, 0.1269], ["Si", 0.375, 0.875, 0.1269], ["Si", 0.625, 0.125, 0.1269], ["Si", 0.875, 0.375, 0.1269], ["Si", 0.625, 0.625, 0.1269], ["Si", 0.875, 0.875, 0.1269], ["Si", 0.0053, 0.9986, 0.0805], ["Si", 0.2445, 0.2525, 0.0858], ["Si", 0.9979, 0.5063, 0.0832], ["Si", 0.2555, 0.7425, 0.0849], ["Si", 0.5021, 0.0035, 0.083], ["Si", 0.7536, 0.2452, 0.083], ["Si", 0.4995, 0.5058, 0.0832], ["Si", 0.7464, 0.7515, 0.0859], ["Si", 0.1293, 0.3809, 0.0426], ["Si", 0.3679, 0.132, 0.0431], ["Si", 0.1324, 0.855, 0.0407], ["Si", 0.3847, 0.6378, 0.0377], ["Si", 0.621, 0.3714, 0.0439], ["Si", 0.8849, 0.1327, 0.0357], ["Si", 0.6359, 0.8784, 0.0415], ["Si", 0.8641, 0.6318, 0.0417], ["Si", 0.9879, 0.2949, 0.9938], ["Si", 0.2759, 0.9766, 0.0035], ["Si", 0.9729, 0.762, 0.9956], ["Si", 0.2769, 0.4831, 0.0015], ["Si", 0.4743, 0.2737, 0.0009], ["Si", 0.7862, 0.974, 0.9974], ["Si", 0.4944, 0.7929, 0.9932], ["Si", 0.7558, 0.4822, 0.0018], ["O", 0.6436, 0.9745, 0.5102], ["Al", 0.7647, 0.6713, 0.5917], ["Al", 0.8813, 0.8738, 0.6217], ["Al", 0.1161, 0.4406, 0.9274], ["O", 0.7401, 0.5323, 0.7586], ["N", 0.1854, 0.9827, 0.5298], ["O", 0.4141, 0.1228, 0.6586], ["N", 0.8235, 0.952, 0.6703], ["Al", 0.3972, 0.6279, 0.519], ["Al", 0.6249, 0.2545, 0.7922], ["O", 0.7452, 0.1538, 0.812], ["O", 0.5879, 0.9728, 0.672], ["O", 0.2601, 0.6278, 0.7596], ["O", 0.4718, 0.5693, 0.4753], ["Al", 0.3922, 0.4213, 0.9219], ["N", 0.0388, 0.2947, 0.943], ["O", 0.1266, 0.6854, 0.6811], ["O", 0.3441, 0.8415, 0.6604], ["N", 0.3064, 0.2358, 0.5574], ["O", 0.9433, 0.7925, 0.875], ["Al", 0.5945, 0.139, 0.5062], ["O", 0.0902, 0.432, 0.5645], ["Al", 0.3665, 0.4756, 0.6993], ["N", 0.355, 0.3085, 0.7006], ["O", 0.195, 0.5332, 0.9627], ["N", 0.5906, 0.0799, 0.8895], ["O", 0.8697, 0.5815, 0.5652], ["N", 0.1315, 0.4772, 0.8184], ["N", 0.481, 0.3104, 0.8889], ["Al", 0.6111, 0.2367, 0.9136], ["Al", 0.6874, 0.8692, 0.6951], ["Al", 0.254, 0.382, 0.8388], ["Al", 0.6389, 0.0355, 0.8351], ["O", 0.9985, 0.5103, 0.8949], ["O", 0.2313, 0.6606, 0.5269], ["O", 0.8934, 0.8935, 0.4285], ["Al", 0.4877, 0.5292, 0.6108], ["Al", 0.1347, 0.6017, 0.7266], ["Al", 0.0185, 0.6344, 0.6399], ["N", 0.4861, 0.5547, 0.8954], ["O", 0.7332, 0.9169, 0.7462], ["Al", 0.8874, 0.4752, 0.767], ["O", 0.6379, 0.4038, 0.8205], ["O", 0.8097, 0.2349, 0.6775], ["O", 0.3677, 0.3805, 0.4388], ["O", 0.2712, 0.2186, 0.8454], ["O", 0.9794, 0.8408, 0.7397], ["O", 0.0188, 0.9254, 0.6051], ["O", 0.6926, 0.5146, 0.9577], ["O", 0.7592, 0.9458, 0.8598], ["N", 0.1632, 0.8191, 0.467], ["O", 0.5045, 0.1431, 0.8144], ["Al", 0.3675, 0.267, 0.639], ["Al", 0.4883, 0.9163, 0.494], ["O", 0.1832, 0.4577, 0.7055], ["O", 0.5397, 0.1892, 0.9626], ["Al", 0.433, 0.0088, 0.7855], ["O", 0.6752, 0.1943, 0.4635], ["Al", 0.6511, 0.796, 0.7742], ["O", 0.367, 0.0603, 0.9076], ["Al", 0.8828, 0.9551, 0.7262], ["Al", 0.7581, 0.0476, 0.9068], ["N", 0.3837, 0.5143, 0.5623], ["Al", 0.3873, 0.68, 0.88], ["O", 0.0352, 0.0457, 0.8224], ["O", 0.6959, 0.4833, 0.6776], ["N", 0.9666, 0.4659, 0.6431], ["Al", 0.2665, 0.7067, 0.6501], ["Al", 0.6435, 0.2788, 0.5921], ["O", 0.8783, 0.7144, 0.6356], ["Al", 0.2425, 0.8221, 0.5175], ["O", 0.9896, 0.5942, 0.751], ["N", 0.7467, 0.6494, 0.8827], ["O", 0.0796, 0.7606, 0.8128], ["O", 0.3757, 0.5753, 0.6546], ["O", 0.8695, 0.3885, 0.9934], ["N", 0.9168, 0.9015, 0.9771], ["O", 0.0665, 0.2587, 0.6954], ["O", 0.5749, 0.2673, 0.5409], ["Al", 0.0272, 0.9723, 0.939], ["O", 0.2937, 0.9929, 0.8097], ["Al", 0.9137, 0.1683, 0.8031], ["Al", 0.9926, 0.4373, 0.8453], ["Al", 0.9276, 0.4466, 0.5831], ["O", 0.7698, 0.2321, 0.912], ["O", 0.6329, 0.7314, 0.7189], ["Al", 0.5087, 0.0315, 0.9404], ["O", 0.8708, 0.5099, 0.8203], ["O", 0.566, 0.7403, 0.9526], ["O", 0.9578, 0.2742, 0.8501], ["Al", 0.273, 0.9344, 0.919], ["Al", 0.6271, 0.6189, 0.9231], ["O", 0.785, 0.3637, 0.5991], ["N", 0.384, 0.3848, 0.9774], ["Al", 0.0978, 0.3812, 0.6609], ["O", 0.0444, 0.0661, 0.4493], ["Al", 0.0692, 0.9523, 0.4858], ["N", 0.4096, 0.9238, 0.976], ["O", 0.3935, 0.4458, 0.8151], ["O", 0.778, 0.8329, 0.576], ["O", 0.3228, 0.7903, 0.9073], ["Al", 0.0455, 0.0199, 0.5636], ["O", 0.2415, 0.1987, 0.4715], ["O", 0.1789, 0.0, 0.9627], ["O", 0.5728, 0.6565, 0.8], ["O", 0.1635, 0.6446, 0.6093], ["O", 0.4765, 0.5358, 0.7344], ["Al", 0.1892, 0.1133, 0.8118], ["Al", 0.4636, 0.1856, 0.7124], ["Al", 0.7916, 0.7904, 0.8568], ["O", 0.7607, 0.7778, 0.4814], ["O", 0.174, 0.2152, 0.7709], ["Al", 0.4251, 0.9692, 0.6755], ["Al", 0.1862, 0.6343, 0.811], ["Al", 0.9517, 0.7382, 0.7773], ["O", 0.9184, 0.0965, 0.749], ["O", 0.5891, 0.2376, 0.7403], ["Al", 0.9318, 0.2317, 0.9047], ["N", 0.8627, 0.3697, 0.4424], ["O", 0.9369, 0.9566, 0.5211], ["Al", 0.7264, 0.0869, 0.6558], ["Al", 0.2031, 0.2885, 0.7262], ["O", 0.562, 0.9163, 0.8023], ["O", 0.2493, 0.4231, 0.8938], ["O", 0.3353, 0.6734, 0.8292], ["O", 0.679, 0.1337, 0.6085], ["O", 0.9059, 0.3172, 0.7632], ["Al", 0.5121, 0.4352, 0.8533], ["Al", 0.7855, 0.8877, 0.5226], ["O", 0.4126, 0.7975, 0.5217], ["N", 0.4997, 0.3545, 0.615], ["Al", 0.915, 0.6494, 0.9054], ["O", 0.9241, 0.0676, 0.9114], ["O", 0.2127, 0.3257, 0.6282], ["O", 0.1251, 0.9335, 0.8943], ["Al", 0.2084, 0.5513, 0.5661], ["O", 0.6951, 0.9989, 0.9557], ["Al", 0.4171, 0.1623, 0.8672], ["Al", 0.4181, 0.591, 0.7853], ["Al", 0.6356, 0.5649, 0.7182], ["Al", 0.0525, 0.8924, 0.8481], ["Al", 0.9214, 0.2256, 0.7174], ["Al", 0.1573, 0.2808, 0.5758], ["Al", 0.2889, 0.1201, 0.5169], ["Al", 0.7129, 0.5636, 0.8154], ["O", 0.6156, 0.6221, 0.6027], ["O", 0.0391, 0.1775, 0.5736], ["O", 0.4426, 0.0719, 0.5029], ["N", 0.4054, 0.8889, 0.4415], ["O", 0.9806, 0.6798, 0.9534], ["O", 0.4214, 0.0328, 0.7312], ["Al", 0.4301, 0.3441, 0.5591], ["O", 0.7972, 0.7454, 0.802], ["Al", 0.8037, 0.3926, 0.6537]]}, "structure_after_r2scan": {"lattice_angstrom": [[10.88, 0.0, 0.0], [0.0, 10.88, 0.0], [0.0, 0.0, 32.154]], "sites_fractional": [["Si", 0.9817, 0.0011, 0.4108], ["Si", 0.2759, 0.2562, 0.4281], ["Si", 0.9571, 0.4486, 0.4162], ["Si", 0.2613, 0.8057, 0.4264], ["Si", 0.4768, 0.9645, 0.4047], ["Si", 0.7491, 0.2652, 0.4282], ["Si", 0.4566, 0.4919, 0.4294], ["Si", 0.7924, 0.7796, 0.4314], ["Si", 0.1299, 0.363, 0.3846], ["Si", 0.3759, 0.1318, 0.3776], ["Si", 0.1306, 0.8881, 0.3752], ["Si", 0.3567, 0.6349, 0.3865], ["Si", 0.6147, 0.3878, 0.3878], ["Si", 0.8552, 0.138, 0.3785], ["Si", 0.6469, 0.8669, 0.3818], ["Si", 0.8767, 0.627, 0.3855], ["Si", 0.9985, 0.2492, 0.3388], ["Si", 0.2538, 0.007, 0.3346], ["Si", 0.0028, 0.7484, 0.3392], ["Si", 0.2464, 0.5008, 0.3407], ["Si", 0.5071, 0.2588, 0.3391], ["Si", 0.75, 0.0005, 0.3365], ["Si", 0.4964, 0.7467, 0.3418], ["Si", 0.746, 0.5021, 0.3417], ["Si", 0.125, 0.125, 0.2961], ["Si", 0.375, 0.375, 0.2961], ["Si", 0.125, 0.625, 0.2961], ["Si", 0.375, 0.875, 0.2961], ["Si", 0.625, 0.125, 0.2961], ["Si", 0.875, 0.375, 0.2961], ["Si", 0.625, 0.625, 0.2961], ["Si", 0.875, 0.875, 0.2961], ["Si", 0.0, 0.0, 0.2538], ["Si", 0.25, 0.25, 0.2538], ["Si", 0.0, 0.5, 0.2538], ["Si", 0.25, 0.75, 0.2538], ["Si", 0.5, 0.0, 0.2538], ["Si", 0.75, 0.25, 0.2538], ["Si", 0.5, 0.5, 0.2538], ["Si", 0.75, 0.75, 0.2538], ["Si", 0.125, 0.375, 0.2115], ["Si", 0.375, 0.125, 0.2115], ["Si", 0.125, 0.875, 0.2115], ["Si", 0.375, 0.625, 0.2115], ["Si", 0.625, 0.375, 0.2115], ["Si", 0.875, 0.125, 0.2115], ["Si", 0.625, 0.875, 0.2115], ["Si", 0.875, 0.625, 0.2115], ["Si", 0.0, 0.25, 0.1692], ["Si", 0.25, 0.0, 0.1692], ["Si", 0.0, 0.75, 0.1692], ["Si", 0.25, 0.5, 0.1692], ["Si", 0.5, 0.25, 0.1692], ["Si", 0.75, 0.0, 0.1692], ["Si", 0.5, 0.75, 0.1692], ["Si", 0.75, 0.5, 0.1692], ["Si", 0.125, 0.125, 0.1269], ["Si", 0.375, 0.375, 0.1269], ["Si", 0.125, 0.625, 0.1269], ["Si", 0.375, 0.875, 0.1269], ["Si", 0.625, 0.125, 0.1269], ["Si", 0.875, 0.375, 0.1269], ["Si", 0.625, 0.625, 0.1269], ["Si", 0.875, 0.875, 0.1269], ["Si", 0.0058, 0.995, 0.0808], ["Si", 0.2464, 0.2496, 0.0861], ["Si", 0.9997, 0.5028, 0.0838], ["Si", 0.2568, 0.7403, 0.085], ["Si", 0.5036, 1.0, 0.0834], ["Si", 0.755, 0.2431, 0.0834], ["Si", 0.501, 0.5025, 0.0833], ["Si", 0.7479, 0.7488, 0.0864], ["Si", 0.1287, 0.3753, 0.043], ["Si", 0.3671, 0.1251, 0.0437], ["Si", 0.1299, 0.8485, 0.0408], ["Si", 0.3838, 0.6316, 0.0374], ["Si", 0.6206, 0.3653, 0.0439], ["Si", 0.8831, 0.1259, 0.036], ["Si", 0.6339, 0.8715, 0.0416], ["Si", 0.8635, 0.625, 0.0429], ["Si", 0.987, 0.2863, 0.9953], ["Si", 0.2751, 0.969, 0.0046], ["Si", 0.9698, 0.7521, 0.9963], ["Si", 0.2759, 0.4761, 0.0019], ["Si", 0.474, 0.2645, 0.002], ["Si", 0.7847, 0.9661, 0.9983], ["Si", 0.4941, 0.7822, 0.9935], ["Si", 0.7572, 0.4755, 0.0027], ["O", 0.6478, 0.9616, 0.5101], ["Al", 0.768, 0.6554, 0.592], ["Al", 0.8843, 0.8586, 0.6217], ["Al", 0.1153, 0.427, 0.9283], ["O", 0.7392, 0.5186, 0.7608], ["N", 0.1889, 0.9695, 0.5302], ["O", 0.4161, 0.108, 0.6599], ["N", 0.8254, 0.9349, 0.6707], ["Al", 0.4001, 0.6144, 0.519], ["Al", 0.6277, 0.2394, 0.7934], ["O", 0.7471, 0.1374, 0.8129], ["O", 0.5898, 0.9568, 0.6734], ["O", 0.2606, 0.6119, 0.7602], ["O", 0.4732, 0.5566, 0.4752], ["Al", 0.3901, 0.4071, 0.9228], ["N", 0.0375, 0.2825, 0.9442], ["O", 0.1274, 0.668, 0.6816], ["O", 0.3448, 0.8258, 0.6613], ["N", 0.3083, 0.2222, 0.5565], ["O", 0.9419, 0.7741, 0.8756], ["Al", 0.5968, 0.1255, 0.5054], ["O", 0.0933, 0.4162, 0.5655], ["Al", 0.3669, 0.4605, 0.7007], ["N", 0.3565, 0.2931, 0.7023], ["O", 0.1946, 0.5234, 0.9621], ["N", 0.5902, 0.0685, 0.89], ["O", 0.8734, 0.5635, 0.5666], ["N", 0.1331, 0.4594, 0.8186], ["N", 0.4786, 0.2955, 0.8897], ["Al", 0.6099, 0.2244, 0.9147], ["Al", 0.6894, 0.8518, 0.6958], ["Al", 0.2552, 0.365, 0.8396], ["Al", 0.6393, 0.0209, 0.8362], ["O", 0.9978, 0.4953, 0.8953], ["O", 0.2346, 0.6469, 0.5275], ["O", 0.8972, 0.8867, 0.4301], ["Al", 0.4899, 0.5137, 0.6113], ["Al", 0.1347, 0.5853, 0.7273], ["Al", 0.0204, 0.6172, 0.64], ["N", 0.4849, 0.5391, 0.8961], ["O", 0.7363, 0.8993, 0.7463], ["Al", 0.8862, 0.4609, 0.7679], ["O", 0.6395, 0.3876, 0.8224], ["O", 0.8122, 0.2172, 0.6784], ["O", 0.3696, 0.3707, 0.4386], ["O", 0.2723, 0.2017, 0.8458], ["O", 0.9831, 0.8263, 0.7405], ["O", 0.0221, 0.9117, 0.606], ["O", 0.6975, 0.5085, 0.9579], ["O", 0.7577, 0.9309, 0.8615], ["N", 0.1656, 0.8076, 0.4672], ["O", 0.5061, 0.1274, 0.8153], ["Al", 0.3704, 0.2528, 0.6408], ["Al", 0.4923, 0.902, 0.4928], ["O", 0.1834, 0.4411, 0.7065], ["O", 0.5381, 0.178, 0.9635], ["Al", 0.4351, 0.9927, 0.7865], ["O", 0.6764, 0.1872, 0.4639], ["Al", 0.6533, 0.7801, 0.7751], ["O", 0.3685, 0.042, 0.9075], ["Al", 0.8854, 0.939, 0.7266], ["Al", 0.7575, 0.0365, 0.9076], ["N", 0.387, 0.5003, 0.5628], ["Al", 0.3848, 0.6638, 0.8813], ["O", 0.0362, 0.0267, 0.8237], ["O", 0.7002, 0.4656, 0.6797], ["N", 0.9684, 0.4487, 0.6438], ["Al", 0.2672, 0.6907, 0.6508], ["Al", 0.6446, 0.2616, 0.5928], ["O", 0.8815, 0.6991, 0.6359], ["Al", 0.2455, 0.8088, 0.517], ["O", 0.9893, 0.5795, 0.7518], ["N", 0.7425, 0.6315, 0.8809], ["O", 0.0809, 0.7442, 0.814], ["O", 0.3763, 0.5588, 0.6557], ["O", 0.8713, 0.383, 0.9932], ["N", 0.9152, 0.8927, 0.9781], ["O", 0.0684, 0.2419, 0.6964], ["O", 0.577, 0.2507, 0.5418], ["Al", 0.0279, 0.9643, 0.9409], ["O", 0.2968, 0.9759, 0.8111], ["Al", 0.9155, 0.1508, 0.8045], ["Al", 0.9942, 0.4212, 0.8458], ["Al", 0.9301, 0.4278, 0.5839], ["O", 0.7687, 0.2193, 0.9123], ["O", 0.6334, 0.7149, 0.7199], ["Al", 0.5096, 0.0186, 0.9416], ["O", 0.8724, 0.4938, 0.8212], ["O", 0.5636, 0.7306, 0.9519], ["O", 0.9591, 0.2578, 0.8507], ["Al", 0.2737, 0.919, 0.9214], ["Al", 0.6249, 0.6068, 0.9233], ["O", 0.7871, 0.3459, 0.6001], ["N", 0.3834, 0.3756, 0.9786], ["Al", 0.1002, 0.3628, 0.6615], ["O", 0.0448, 0.0577, 0.4516], ["Al", 0.0712, 0.9386, 0.4859], ["N", 0.406, 0.9116, 0.9763], ["O", 0.395, 0.4291, 0.8157], ["O", 0.7818, 0.8163, 0.5759], ["O", 0.3182, 0.774, 0.9078], ["Al", 0.0496, 0.0049, 0.564], ["O", 0.2473, 0.1864, 0.4703], ["O", 0.1796, 0.9936, 0.9635], ["O", 0.5738, 0.642, 0.8014], ["O", 0.1656, 0.6279, 0.6098], ["O", 0.4777, 0.52, 0.7357], ["Al", 0.1904, 0.0944, 0.8128], ["Al", 0.4651, 0.1694, 0.7138], ["Al", 0.7908, 0.7759, 0.8573], ["O", 0.7646, 0.7649, 0.4808], ["O", 0.1737, 0.1942, 0.7714], ["Al", 0.4266, 0.9538, 0.6765], ["Al", 0.1869, 0.617, 0.8118], ["Al", 0.9537, 0.7241, 0.7781], ["O", 0.9194, 0.0804, 0.7503], ["O", 0.5905, 0.2215, 0.7417], ["Al", 0.931, 0.219, 0.9059], ["N", 0.8642, 0.3605, 0.4421], ["O", 0.9406, 0.9408, 0.5223], ["Al", 0.7275, 0.0695, 0.657], ["Al", 0.2039, 0.2723, 0.7276], ["O", 0.565, 0.9012, 0.8029], ["O", 0.2477, 0.4061, 0.8944], ["O", 0.3355, 0.6561, 0.8302], ["O", 0.6797, 0.1177, 0.6102], ["O", 0.9069, 0.3037, 0.7633], ["Al", 0.5119, 0.4195, 0.8543], ["Al", 0.7887, 0.8735, 0.5221], ["O", 0.416, 0.7838, 0.5209], ["N", 0.5008, 0.3389, 0.6155], ["Al", 0.9114, 0.6317, 0.906], ["O", 0.9235, 0.0554, 0.9122], ["O", 0.2153, 0.3062, 0.6291], ["O", 0.1236, 0.917, 0.8967], ["Al", 0.2114, 0.5366, 0.5662], ["O", 0.6931, 0.9877, 0.9562], ["Al", 0.4186, 0.1456, 0.8682], ["Al", 0.4201, 0.5752, 0.7866], ["Al", 0.6371, 0.5483, 0.7198], ["Al", 0.0533, 0.8742, 0.8504], ["Al", 0.9235, 0.2095, 0.7187], ["Al", 0.1607, 0.2643, 0.576], ["Al", 0.2919, 0.1069, 0.5155], ["Al", 0.7147, 0.5492, 0.8187], ["O", 0.6193, 0.6055, 0.6037], ["O", 0.0412, 0.1625, 0.5747], ["O", 0.446, 0.057, 0.5027], ["N", 0.4081, 0.8758, 0.4407], ["O", 0.9713, 0.6667, 0.9544], ["O", 0.4229, 0.0166, 0.7322], ["Al", 0.4323, 0.3287, 0.5592], ["O", 0.8, 0.7331, 0.8025], ["Al", 0.8059, 0.3752, 0.6548]]}, "definitions": "The barrier for holes is the channel's valence edge less the insulator's, and that for electrons is the insulator's conduction edge less the channel's. By our own rule, the glass's valence edge passes over one filled level for every 20 anions, which in oxides usually puts it 0.2 to 0.7 eV under the highest, and with nitrogen can put it further. Its conduction edge passes over up to as many empty levels that are spread over fewer than ten atoms.", "run_times": ["r²SCAN and HSE06 on the channel's crystal in our DFT code (8 atoms): 26 s on 16 vCPUs (Intel Xeon).", "melt, quench and vibrations of the glass with PET-MAD, 6 runs (130 atoms): 1,934 to 3,005 s each on 4 vCPUs (AMD EPYC).", "r²SCAN relaxation of the glass in our DFT code, 6 runs (130 atoms): 76 to 394 s each on 16 vCPUs (AMD EPYC, Intel Xeon).", "levels of the glass in our DFT code, once with HSE06 and twice with dielectric-dependent PBE0, 6 runs (130 atoms): 138 to 437 s each on 16 vCPUs (AMD EPYC, Intel Xeon).", "melt and quench of the insulator on the channel with PET-MAD, 10 runs (242 atoms): 604 to 11,287 s each on 16 vCPUs (AMD EPYC, Intel Xeon).", "r²SCAN relaxation of the stack in our DFT code, 10 runs (242 atoms): 94 to 238 s each on 16 vCPUs (AMD EPYC, Intel Xeon)."]}